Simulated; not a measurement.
{"subject": "Diffusion of one W adatom on Rh(111) with a quarter monolayer of I", "series": ["Adatoms on Rh(111) with a quarter monolayer of I, in which the adatom changes", "W adatoms on Rh(111), with a quarter monolayer of an adsorbate, in which the adsorbate changes"], "substrate": "The cell has Rh₆₄I₄ and one adatom, in 10.69 × 10.69 Å at 60°, and is 23.9 Å high. It was cut from the fcc crystal (a = 3.780 Å in PBEsol), with close-packed rows along x, and its lowest 32 atoms are held. The added element's arrangement is a chosen model, p(2×2) and begun in the fcc hollows, and wasn't compared with others, such as mixed, clustered or misfitted ones. The clean slab was relaxed in each semilocal method, also from one random shake, which found nothing lower by over 0.02 eV. The lowest site's slab was also relaxed without its adatom. That found nothing lower in r²SCAN+rVV10 and RPBE. It ended under that clean slab, by 0.02 eV in PBEsol (with atoms moved by up to 1.5 Å). So there adsorption energies count from that reconstructed layer, which this cell's size may select, and whose arrangement the site may or may not share. The clean surface's other values, the changes from it and the names of places are of the first structure. No other reconstruction was tried, whatever the real face does.", "method": {"PBEsol": "Plane-wave PAW in the DFT code, with a cutoff of 420 eV (the middle of a smooth one), 3 × 3 k-points centred on Γ, Gaussian smearing of 0.15 eV extrapolated to zero, and a dipole correction. Sites and saddles were run without spin, unless a test of each found a lower magnetic state. Each site and saddle is converged to 0.03 eV/Å on DFT's own forces, and each saddle's DFT curvature along its path is negative or nearly zero, unless a doubt says otherwise. Forces had an SCF tolerance of 1e-6 eV an atom, which is looser than the default. Each energy had the default, and the program's search for lower electronic states. In a magnetic slab that search keeps the order of the slab's moments.", "r²SCAN+rVV10": "Converged in the same way at its own lattice constant (+0.2%), with a cutoff of 450 eV. PBEsol's points didn't give its barriers, so it had a search of its own, from those paths.", "RPBE": "Converged in the same way at its own lattice constant (+1.9%), with a cutoff of 420 eV. PBEsol's points didn't give its barriers, so it had a search of its own, from those paths.", "search": "The learned potential PET-MAD-S v1.6.0 and then PET-OMAD-S v1.0.0, corrected to this case's 159 PBEsol points, proposed the structures. From 9 unlike places it found 26 sites and traced 204 paths between sites. Exchange with the surface's atoms isn't covered. Every energy here is DFT's, but which sites a saddle joins, and the stability of each point in other directions, rest on that corrected potential.", "left_out": "The energies have no zero-point or thermal part, and no spin–orbit coupling. The cell is neutral, and the surface has no defects but those named."}, "known_errors": ["No measurement on a strained, capped, alloyed or partly covered metal was compared. Against 87 measured barriers on flat faces, mostly of metals, r²SCAN+rVV10's median error is 26% (0.08 eV), more often too high than too low, which misses our mark of 20%. Between cases that share an adatom or a substrate and differ by over 0.1 eV, it has the right order in 169 of 186 pairs, with a mean error of 47% of the mean difference. The measurements have errors too, and those of different laboratories sometimes differ severalfold. On the 67 that all three have, the median errors are 25% in r²SCAN+rVV10, 26% in PBEsol and 19% in RPBE.", "Against 26 measured adsorption energies of metal atoms, nearly all on metals, r²SCAN+rVV10's median error is 26% (0.53 eV; always guessing the measured median gives 15%), and it binds too strongly in 21. That misses our mark of 10%.", "A harder search from other starts, begun on another potential, was made for 24 random cases of this sort. It changed none of 31 barriers by over 0.03 eV, and 2 more had a value in only one of the searches. Rearranged structures are only met by chance, and it met one over 0.1 eV below the usual search's lowest in 1 of those cases. In one its lowest site was 1.6 eV (20%) higher.", "In 15 random cases on flat metals, two more layers with a finer k-mesh and more vacuum changed barriers by a mean of 0.01 eV (2% of their mean size) and at most 0.03 eV, and adsorption energies by a mean of 0.04 eV (1% or less of their mean size) and at most 0.14 eV. In 1 case the larger cell gave no barrier. In one more the two cells' lowest sites were unlike structures, 2.8 eV apart.", "In 11 random cases on flat metals, a wider cell changed barriers by a mean of 0.01 eV (3% of their mean size) and at most 0.07 eV, and adsorption energies by a mean of 0.04 eV (1% of their mean size) and at most 0.11 eV. In one more the two cells' lowest sites were unlike structures, 1.1 eV apart."], "meanings": "An adsorption energy is from the clean slab and the free atom, and is negative where the atom binds. A barrier for hopping is the highest saddle on the lowest route that was found from the adatom's lowest site to a copy of it, less that site's energy. A structure counts as rearranged, and not as a site, if an atom of the slab has left its place, or if the adatom lies over 2 Å below where it would touch the slab from above (by covalent radii). The capping I isn't counted in that height, so a site may lie between the caps or under them. At a site the I may have moved to the next hollow, but not off the slab.", "doubts": ["Some of these results are doubtful; see the notes after them."], "energies_eV": {"barrier for hopping, in the easiest direction": {"PBEsol": 0.359, "r²SCAN+rVV10": 0.395, "RPBE": 0.706}, "adsorption energy": {"PBEsol": -6.986, "r²SCAN+rVV10": -6.245, "RPBE": -5.929}, "adsorption energy in the rearranged structure": {"PBEsol": -7.313}}, "agreement_between_methods": ["The barrier for hopping spans 0.347 eV among these 3 methods, or 71% of their mean size.", "The adsorption energy spans 1.057 eV among these 3 methods, or 17% of their mean size.", "They agree on the sign of each energy that more than one of them gives."], "routes_in_PBEsol": {"barrier for hopping, in the easiest direction": "Routes of this height span the whole plane. On the corrected potential one of them has 12 moves, of 1.4, 0.0, 0.4, 0.8, 0.1, 0.1, 1.3, 0.1, 0.1, 0.8, 0.4 and 0.0 Å, and advances by (5.3, 0.0) Å. A move of under 0.3 Å is the surface's own rearrangement, such as a dimer's flip. At its highest saddle it is mostly the surface's atoms that move."}, "sites_and_saddles_in_PBEsol": {"lowest site": {"nearest_neighbours_A": "1 Rh at 2.25, 1 Rh at 2.29, 1 I at 2.66", "height_over_the_clean_slab's_outermost_atom_A": -0.38, "most_displaced_atom_of_the_slab": "I, by 1.93 Å, with its neighbours 1 Rh at 2.65, 1 Rh at 2.72, 1 W at 2.79 Å", "adatom's_Bader_charge_e": 0.95, "adatom's_Hirshfeld_moment_muB": 0.0, "change_in_the_work_function_eV": -0.05, "atoms_around_the_adatom_A": "W 0.00 0.00 0.00; Rh -0.85 1.15 -1.74; Rh 0.65 -1.37 -1.71; I -1.94 -1.39 1.18; Rh 1.96 1.03 -1.65; I 1.47 2.29 0.63; Rh -2.05 -1.28 -1.57; Rh 0.62 3.41 -1.71; Rh 3.29 -1.30 -1.74; Rh 0.62 0.28 -3.92; Rh -3.42 1.05 -1.77; Rh -0.75 -3.60 -1.77"}, "saddle of the hop": {"energy_over_the_lowest_site_eV": 0.359, "nearest_neighbours_A": "1 Rh at 2.27, 1 Rh at 2.30, 1 Rh at 2.38", "height_over_the_clean_slab's_outermost_atom_A": -0.47, "most_displaced_atom_of_the_slab": "I, by 1.31 Å, with its neighbours 1 Rh at 2.76, 1 W at 2.77 Å", "adatom's_Bader_charge_e": 0.91, "adatom's_Hirshfeld_moment_muB": 0.0, "change_in_the_work_function_eV": 0.05, "adatom's_rough_share_of_the_motion_along_the_path": 0.01, "atoms_around_the_adatom_A": "W 0.00 0.00 0.00; Rh -0.11 -1.57 -1.64; Rh 1.34 0.95 -1.62; Rh -1.49 0.93 -1.60; I 2.23 -1.15 1.18; Rh 2.59 -1.43 -1.55; I -3.36 -0.31 0.66; Rh -2.77 -1.46 -1.63; Rh -0.07 3.20 -1.63; Rh -0.10 0.12 -3.82"}, "other site 1": {"energy_over_the_lowest_site_eV": 0.011, "nearest_neighbours_A": "1 Rh at 2.25, 1 Rh at 2.29, 1 I at 2.66", "height_over_the_clean_slab's_outermost_atom_A": -0.39, "most_displaced_atom_of_the_slab": "I, by 1.65 Å, with its neighbours 1 W at 2.66, 1 Rh at 2.76 Å", "adatom's_Bader_charge_e": 0.95, "adatom's_Hirshfeld_moment_muB": 0.0, "change_in_the_work_function_eV": -0.05, "atoms_around_the_adatom_A": "W 0.00 0.00 0.00; Rh -1.43 0.16 -1.73; Rh 1.50 0.14 -1.72; I 0.21 2.38 1.18; Rh 0.09 -2.21 -1.64; I -1.25 -2.41 0.64; Rh 0.08 2.43 -1.57; Rh -2.64 -2.22 -1.70; Rh 2.74 -2.23 -1.72; Rh 0.06 -0.66 -3.91; Rh -2.61 2.44 -1.73; Rh 2.75 2.46 -1.76"}, "other site 2": {"energy_over_the_lowest_site_eV": 0.022, "nearest_neighbours_A": "2 Rh at 2.27, 2 I at 2.66", "height_over_the_clean_slab's_outermost_atom_A": -0.35, "most_displaced_atom_of_the_slab": "I, by 1.63 Å, with its neighbours 1 W at 2.66, 1 Rh at 2.71 Å", "adatom's_Bader_charge_e": 1.01, "adatom's_Hirshfeld_moment_muB": 0.0, "change_in_the_work_function_eV": 0.05, "atoms_around_the_adatom_A": "W 0.00 0.00 0.00; Rh 0.68 -1.29 -1.73; Rh -0.79 1.23 -1.74; I -2.16 -1.12 1.08; I 2.21 1.06 1.05; Rh 2.00 1.15 -1.65; Rh -2.06 -1.16 -1.64; Rh 0.65 3.48 -1.76; Rh 3.33 -1.17 -1.80; Rh -0.71 -3.48 -1.77; Rh 0.64 0.38 -3.93; Rh -3.41 1.15 -1.80"}, "other site 3": {"energy_over_the_lowest_site_eV": 0.355, "nearest_neighbours_A": "1 Rh at 2.27, 1 Rh at 2.35", "height_over_the_clean_slab's_outermost_atom_A": -0.38, "most_displaced_atom_of_the_slab": "I, by 1.87 Å, with its neighbours 1 Rh at 2.63, 1 Rh at 2.74, 1 W at 2.79 Å", "adatom's_Bader_charge_e": 0.92, "adatom's_Hirshfeld_moment_muB": 0.0, "change_in_the_work_function_eV": -0.06, "atoms_around_the_adatom_A": "W 0.00 0.00 0.00; Rh -0.56 -1.21 -1.84; Rh 0.86 1.32 -1.74; I 2.63 0.28 0.75; Rh -1.85 1.26 -1.61; I -2.71 0.19 0.63; Rh 2.10 -1.08 -1.61; I -0.35 -3.02 0.60; Rh -3.22 -1.10 -1.73; Rh 0.83 -3.47 -1.71; Rh -0.53 0.44 -3.93; Rh -0.52 3.54 -1.77; Rh 3.49 1.24 -1.66"}, "rearranged structure": {"energy_over_the_lowest_site_eV": -0.327, "nearest_neighbours_A": "1 Rh at 2.31, 2 Rh at 2.32, 1 I at 2.63", "height_over_the_clean_slab's_outermost_atom_A": -0.45, "most_displaced_atom_of_the_slab": "I, by 2.70 Å, with its neighbours 1 W at 2.63 Å", "adatom's_Bader_charge_e": 1.0, "adatom's_Hirshfeld_moment_muB": 0.0, "change_in_the_work_function_eV": 0.38, "atoms_around_the_adatom_A": "W 0.00 0.00 0.00; Rh -1.42 0.82 -1.62; Rh 1.45 0.81 -1.62; Rh 0.02 -1.66 -1.62; I -0.03 0.02 2.63; Rh 0.03 3.08 -1.64; Rh -2.65 -1.57 -1.64; Rh 2.67 -1.54 -1.69; Rh 0.00 0.00 -3.83; I -1.36 3.93 0.46; I -4.09 -0.79 0.46"}}, "in_the_other_searches": {"r²SCAN+rVV10": {"lowest site": {"nearest_neighbours_A": "2 Rh at 2.26", "size_of_the_adatom's_moment_muB": 0.08}, "saddle of the easiest hop": {"nearest_neighbours_A": "1 Rh at 2.23, 2 Rh at 2.46", "size_of_the_adatom's_moment_muB": 0.12}}, "RPBE": {"lowest site": {"nearest_neighbours_A": "2 Rh at 2.29, 2 I at 2.70", "size_of_the_adatom's_moment_muB": 0.0}, "saddle of the easiest hop": {"nearest_neighbours_A": "1 Rh at 2.30, 1 Rh at 2.49, 1 Rh at 2.57", "size_of_the_adatom's_moment_muB": 0.0}}}, "clean_surface": {"work_function_eV": {"PBEsol": 4.19, "r²SCAN+rVV10": 4.4, "RPBE": 4.24}, "largest_Hirshfeld_moment_of_an_atom_muB": {"PBEsol": 0.0, "r²SCAN+rVV10": 0.64, "RPBE": 0.0}}, "free_atom": {"moment_muB": {"PBEsol": 6.0, "r²SCAN+rVV10": 6.0, "RPBE": 6.0}, "note": "Each is that method's lowest state, while the real atom has 4 unpaired electrons (by ASE's table)."}, "notes_on_the_results": {"doubts": ["The search in PBEsol stopped at its limit of paths or time, with rival routes untraced, so a barrier may be too high, and the direction that is called the easiest is only the easiest that was found.", "PBEsol converged on a lower saddle than the one given, which the search's last paths don't include, so it may have missed a lower route.", "r²SCAN+rVV10 converged on a lower minimum than the one given, which the search's last paths don't include, so it may have missed a lower site.", "RPBE converged on a lower saddle than the one given, which the search's last paths don't include, so it may have missed a lower route.", "RPBE converged on a lower minimum than the one given, which the search's last paths don't include, so it may have missed a lower site.", "The search met a structure in which the atom has gone beneath the surface, or displaced or reacted with its atoms, and which is 0.33 eV lower in PBEsol, 0.33 eV lower in r²SCAN+rVV10 and 0.45 eV lower in RPBE. So any barriers are those of a metastable adatom, and the barrier to that structure, which wasn't calculated, may be lower.", "In PBEsol, r²SCAN+rVV10 and RPBE a path between sites that is lower than the hop leads down into a rearranged structure, on the corrected potential. It wasn't counted as a hop, so the atom may well sink or react before it hops, and no rates are given.", "For the rearranged structure, the program warned in r²SCAN+rVV10 that it couldn't confirm the electronic state as the lowest.", "The clean slab is magnetic in r²SCAN+rVV10 (up to 0.64 μB on an atom), but not in PBEsol and RPBE. That magnetism may be an error of the functional, which its values then carry."]}, "run_times": ["r²SCAN+rVV10 relaxation of a bulk metal in the DFT code (1 atoms): 9 s on 8 vCPUs (AMD EPYC).", "r²SCAN+rVV10 relaxation of a clean slab (68 atoms): 1,479 s on 16 vCPUs (AMD EPYC).", "PBEsol relaxation of a bulk metal in the DFT code (1 atoms): 8 s on 8 vCPUs (AMD EPYC).", "PBEsol relaxation of a clean slab, 2 runs (68 atoms): 78 to 452 s each on 16 vCPUs (AMD EPYC).", "search for sites and paths on the learned potential PET-MAD-S v1.6.0 (69 atoms): 631 s on 8 vCPUs (Intel Xeon).", "PBEsol single points that steer the search in the DFT code, 31 runs (69 atoms): 9 to 21 s each on one H100.", "search for sites and paths on the learned potential PET-OMAD-S v1.0.0, corrected to the DFT points so far (69 atoms): 2,026 s on 8 vCPUs (AMD EPYC).", "search for sites and paths on the learned potential PET-OMAD-S v1.0.0, corrected to the DFT points so far, 29 runs (69 atoms): 647 to 7,773 s each on 16 vCPUs (AMD EPYC, Intel Xeon).", "PBEsol points that settle a minimum, and its search for lower states, in the DFT code, 5 runs (69 atoms): 25 to 50 s each on one H100.", "PBEsol points that settle a saddle, and its search for lower states, in the DFT code, 11 runs (69 atoms): 30 to 61 s each on one H100.", "PBEsol single point of a clean slab, with the search for lower states, in the DFT code (68 atoms): 427 s on 16 vCPUs (Intel Xeon).", "PBEsol states of a free atom in the DFT code (1 atoms): 13 s on 8 vCPUs (AMD EPYC).", "r²SCAN+rVV10 single point of a clean slab, with the search for lower states, in the DFT code (68 atoms): 652 s on 16 vCPUs (Intel Xeon).", "r²SCAN+rVV10 states of a free atom in the DFT code (1 atoms): 31 s on 8 vCPUs (AMD EPYC).", "r²SCAN+rVV10 points that settle a saddle, and its search for lower states, in the DFT code, 8 runs (69 atoms): 41 to 130 s each on one H100.", "r²SCAN+rVV10 points that settle a minimum, and its search for lower states, in the DFT code, 6 runs (69 atoms): 47 to 129 s each on one H100.", "r²SCAN+rVV10 single points that steer the search in the DFT code, 38 runs (69 atoms): 20 to 45 s each on one H100.", "RPBE relaxation of a bulk metal in the DFT code (1 atoms): 8 s on 8 vCPUs (AMD EPYC).", "RPBE relaxation of a clean slab, 2 runs (68 atoms): 100 to 345 s each on 16 vCPUs (AMD EPYC, AMD EPYC 9755).", "RPBE single point of a clean slab, with the search for lower states, in the DFT code (68 atoms): 593 s on 16 vCPUs (Intel Xeon 6975P-C).", "RPBE states of a free atom in the DFT code (1 atoms): 13 s on 8 vCPUs (AMD EPYC).", "RPBE points that settle a saddle, and its search for lower states, in the DFT code, 16 runs (69 atoms): 18 to 67 s each on one H100.", "RPBE points that settle a minimum, and its search for lower states, in the DFT code, 10 runs (69 atoms): 34 to 89 s each on one H100.", "RPBE single points that steer the search in the DFT code, 23 runs (69 atoms): 9 to 28 s each on one H100.", "PBEsol relaxation of a clean slab (68 atoms): 22 s on one H100.", "PBEsol single point of a clean slab, with the search for lower states, in the DFT code (68 atoms): 26 s on one H100.", "r²SCAN+rVV10 relaxation of a clean slab (68 atoms): 25 s on one H100.", "r²SCAN+rVV10 single point of a clean slab, with the search for lower states, in the DFT code (68 atoms): 35 s on one H100.", "RPBE relaxation of a clean slab (68 atoms): 21 s on one H100.", "RPBE single point of a clean slab, with the search for lower states, in the DFT code (68 atoms): 26 s on one H100."]}